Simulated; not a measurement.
{"formula": "La5O2NS4", "space_group": "C2/m", "property": "point defect", "of": {"defect": "O on N's site"}, "method": {"name": "HSE06 supercell at one k-point, with the atoms held where r²SCAN left them after a search in PBEsol, and corrected for its size", "program": "VASP 6.6.1, with our DFT code for the band gap and the permittivities, and pydefect 0.10.1 for the correction", "known_error": "This sort of defect wasn't checked systematically, but donors' levels deeper than 0.1 eV were 0.3 eV from measured ones on average, and anion vacancies' 0.5 eV."}, "notes": ["Charges from +1 to −1 were calculated, in a supercell of 72 atoms whose images lie 10.0 Å apart. There, at one mean-value k-point, away from Γ, VASP relaxed eight defect structures with PBEsol, and then, with r²SCAN, the best at each charge that the defect held. A relaxation stops, often at its first step in the second functional, once it is predicted to gain under 4 meV more in the first or 8 meV in the second, and that gain is counted. One that runs out of steps may have up to 50 meV left. The size correction (after Kumagai and Oba) uses a static permittivity of 19 to 21 by axis.", "Only the nearest neighbours are listed, so longer bonds may be left out.", "The remaining notes are on the crystal's structure and ground state.", "The gap in r²SCAN is typically 20 to 30% too narrow, by our tests."], "caution": "Some of these results are doubtful; see the notes after them.", "structure": {"cell": {"a": 15.784, "b": 4.097, "c": 16.79, "beta": 101.04}, "sites": [["La", "4i", 0.0165, 0, 0.1673], ["La", "4i", 0.0778, 0, 0.5933], ["La", "4i", 0.2667, 0, 0.2064], ["La", "4i", 0.3592, 0, 0.5859], ["La", "4i", 0.3756, 0, 0.9755], ["O", "4i", 0.1379, 0, 0.0964], ["O", "4i", 0.4966, 0, 0.0857], ["N", "4i", 0.0728, 0, 0.4504], ["S", "4i", 0.1785, 0, 0.9005], ["S", "4i", 0.2869, 0, 0.4058], ["S", "4i", 0.3424, 0, 0.7567], ["S", "4i", 0.453, 0, 0.2836]], "relaxed_in": "r²SCAN", "starting_structure": "a calculated one from the Materials Project"}, "values": {"host_band_gap_eV": 2.27, "stable_charges": [1, 0], "transition_levels": [{"charges": "+1/0", "above_valence_band_eV": null, "below_conduction_band_eV": null}]}, "ground_state": {"method": "r²SCAN", "program": "our DFT code", "energy_above_hull_meV_per_atom": 3, "magnetic_order": "none"}, "notes_on_the_results": {"notes": ["VASP then ran HSE06 on three of the defect's structures and on the perfect cell, with the atoms held. Those are the states that were stable in r²SCAN or might become so, and the hybrid hasn't tested any other charge. The valence-band top is the perfect cell's highest level, moved by r²SCAN's step from its k-point to the true top, and the gap of 2.3 eV is HSE06's by our DFT code.", "A carrier is widely spread in the hybrid. In so small a cell its exchange with itself and the size correction then make its level too deep, so that isn't settled.", "As the Fermi level rises through the gap, the defect's charge goes from +1 to 0. (+1/0) isn't settled, and came out 2.15 eV above the valence-band top and 0.13 eV below the conduction-band bottom. No negative state was found to be stable in the gap (though the crossing (0/−1) lies only 0.06 eV inside the conduction band).", "Counting from the valence-band top, the study from r²SCAN's energies, in the same gap, has (+1/0) shallow, about 0.045 eV from the conduction-band bottom by a hydrogen-like model.", "At a charge of +1, it has 4 La at 2.38 to 2.51 Å, where N had 4 La at 2.35 to 2.44 Å. At a charge of 0, with one unpaired electron and 44% of the atoms' spin on six La, it has 4 La at 2.37 to 2.51 Å, where N had 4 La at 2.35 to 2.44 Å.", "At a charge of 0 a carrier has a wide orbital, which in so small a cell gains up to 0.08 eV too much by exchange with itself, so it may be bound that much less.", "Much of the conduction-band bottom lies on La, whose 4f levels r²SCAN misplaces, so the defect's levels are less sure than usual."]}, "run_times": {"this_property": ["Our DFT code, r²SCAN single point (24 atoms, 24 k-points): 19 s on 4 vCPUs (Intel Xeon).", "Our DFT code, HSE06 single point with band energies (24 atoms, 24 k-points, bands at 3 k-points): 4.4 min on 32 vCPUs (Intel Xeon).", "Our DFT code, r²SCAN single point with band energies (24 atoms, 40 k-points, bands at 4 k-points): 13 s on 16 vCPUs (Intel Xeon).", "Our DFT code, r²SCAN DFPT Γ-point phonons, permittivity and Born charges with their ground state (24 atoms, 40 k-points, 160-point k-mesh for the field's response in a reduced basis): 66 min on 16 vCPUs (AMD EPYC).", "pydefect, finite-size charge corrections, 10 runs: 1 to 3 s each on 4 vCPUs, summing to 17 s.", "Its runs, timed or not, include those on the perfect crystal, and the semilocal search for the defect's structures."]}}